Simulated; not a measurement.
{"material": "amorphous SiO₂/largely crystalline HfO₂ with an oxide layer of 75% Li and 25% Pr", "family": "dipole layers between amorphous silica and largely crystalline hafnia", "design": {"dopant": "Pr", "codopant": "Li", "share": 75}, "added_cations_1e14_per_cm2": {"Li": 5.44, "Pr": 1.81}, "method": "Learned potentials made this structure. NEP89 quenched the two films, and PET-MAD relaxed them, and then, with every mass set to 25 u, melted the middle of the stack at 5000 K, held it at 3200 K for 4.5 ps, cooled it to 1400 K in 9 ps and then to 100 K, and relaxed it. r²SCAN in our DFT code at 500 eV (PAW, Γ point, dipole correction) then relaxed it for up to 12 steps, towards 0.12 eV/Å. Atoms tagged 0 stayed where the potentials put them, and those tagged 2 moved as one body. The undoped stacks' and crystalline oxides' values were calculated beforehand in our DFT code, with the same PAW files. A threshold shift is the vacuum step of a blank, which is the same stack with a layer of HfO₂, less this stack's. The learned potential is poor for open 4f shells, so it melted La in place of Pr, and only the DFT relaxation tells the two apart. There Pr is trivalent, with its 4f electrons held in the core, so their levels are left out of the gap.", "check_against_measurements": "This method missed its check: for six elements, differences between mean shifts were 0.32 V off, where 0.25 was allowed and predicting no change gives 0.44. That supports a large change's direction, and not its size. The other quantities are unchecked. No measured shift was compared for Li. No measured shift was compared for Pr.", "limits": "There is no silicon channel, gate metal or fixed charge, and the layer was put at the interface by hand. The potentials have no explicit long-range electrostatics. PET-MAD's energies favour large dipoles more than r²SCAN's do, so it probably exaggerates differences between layers. The slab's free faces can set its gap. The melt's height is fixed by an assumed volume for each oxide, which the added thickness mostly repeats.", "note": "This is one small glass. Its step scatters from glass to glass by 0.6 to 1.2 V, depending on the layer, so only the mean of many is a prediction. A state's shares are as our DFT code divides it among the atoms, and another division would give other shares.", "caution": "Some of these results are doubtful; see the notes after them.", "zero_of_the_shifts": "The blank only adds HfO₂ to HfO₂, which should shift nothing, yet its vacuum step lies 0.26 ± 0.05 V from that of the stack with no layer, for an unknown cause. So the zero of these shifts is unsure by about that much, and those from the blank were mostly more negative than the measured ones.", "threshold_shift_of_all_cells_V": {"mean": -0.906, "standard_error": 0.068, "cells": 128, "mean_from_the_stack_with_no_layer": -0.641}, "r2SCAN": {"vacuum_step_hafnia_less_silica_eV": -0.478, "slab_gap_eV": 4.026, "highest_filled_state_shares": {"O": 0.93, "Si": 0.0, "Hf": 0.07, "Pr": 0.0, "Li": 0.0}, "lowest_empty_state_shares": {"O": 0.5, "Si": 0.03, "Hf": 0.41, "Pr": 0.04, "Li": 0.01}, "threshold_shift_V": -1.347, "largest_force_left_eV_per_angstrom": 0.103, "dopants": {"Li": {"effective_coordination_number": 3.1, "oxygen_bond_angstrom": 1.99, "share_of_its_oxygens_on_Si": 0.5, "share_of_its_oxygens_on_Hf": 0.67}, "Pr": {"effective_coordination_number": 4.03, "oxygen_bond_angstrom": 2.345, "share_of_its_oxygens_on_Si": 0.88, "share_of_its_oxygens_on_Hf": 0.5}}, "Si_O_Si_bridges": 41, "oxygens_on_one_Si": 14, "O_O_bonds": 0}, "structure_from_the_learned_potentials": {"cell_angstrom": [10.5, 10.5, 28.0], "elements": "O Si O O O O O O Si Si O O O Si O O O Si O O Si O O O Si Si O Si Si Si Si O O O O O O Si Si O Si O Si O O O O O Si Si O O O Si O O O Si O O Si O Si O O Si Si O O O O O Hf O O O Hf O O O O O O O O O Hf O Hf O O O O O O O Hf O O O O O Hf O Hf O O O Hf O Hf Hf Hf O O O Hf O Hf Hf O O O Hf Hf O Hf O Hf O O Hf O O O Hf O Hf Hf Hf O Hf O O Pr O O Li Li Li O Li O Pr Li Li O O", "tags": "11000011000111110101000110110001100010001001010111000100100101010110100021211122221122221212212211122111121222221212111121122122212211111212211111111111111111", "positions_angstrom": [[3.432, 2.95, 13.597], [0.714, 1.31, 9.514], [7.84, 9.416, 5.865], [8.157, 5.403, 7.654], [1.144, 0.239, 6.112], [3.814, 4.537, 5.852], [4.014, 9.95, 9.549], [6.45, 0.886, 10.01], [5.002, 1.686, 6.387], [2.759, 5.348, 6.815], [5.724, 2.92, 5.642], [7.764, 5.095, 14.056], [2.004, 8.515, 11.078], [2.889, 9.845, 10.734], [6.036, 3.197, 14.84], [4.85, 7.5, 12.634], [7.448, 3.324, 9.163], [6.827, 3.846, 13.568], [1.737, 1.59, 8.234], [3.267, 5.641, 13.833], [8.158, 5.497, 6.027], [0.932, 2.723, 5.914], [3.029, 6.828, 6.234], [9.2, 5.005, 10.04], [0.46, 8.4, 11.681], [9.995, 9.21, 8.917], [9.912, 8.631, 10.432], [2.761, 4.304, 13.032], [6.322, 9.556, 6.431], [4.019, 7.942, 6.849], [8.679, 4.283, 8.705], [5.27, 5.653, 10.204], [0.283, 7.01, 12.437], [1.177, 5.092, 6.714], [6.14, 9.698, 8.049], [0.122, 8.522, 5.869], [0.176, 9.63, 12.777], [4.744, 5.787, 8.711], [5.435, 4.437, 6.096], [9.903, 0.354, 8.967], [4.33, 6.898, 14.087], [5.652, 0.36, 5.771], [0.051, 3.935, 6.492], [1.186, 4.22, 12.807], [9.838, 3.474, 7.886], [5.116, 3.04, 10.282], [8.956, 8.503, 7.905], [1.774, 0.483, 10.531], [10.381, 9.662, 14.459], [6.18, 2.34, 9.284], [4.578, 7.365, 8.286], [5.369, 8.294, 6.017], [9.338, 4.465, 5.538], [5.241, 9.038, 12.325], [8.583, 6.984, 5.627], [2.973, 9.179, 6.759], [0.27, 2.543, 10.391], [1.333, 9.26, 6.716], [5.412, 1.902, 7.933], [3.323, 4.439, 11.469], [9.041, 8.372, 6.283], [3.873, 10.009, 12.083], [1.845, 1.586, 6.614], [6.05, 9.07, 10.874], [5.596, 4.886, 7.658], [4.912, 4.379, 11.144], [5.66, 9.99, 9.567], [3.397, 1.702, 6.205], [0.044, 0.738, 14.856], [3.217, 5.222, 8.398], [0.969, 8.95, 8.272], [6.674, 5.241, 5.397], [6.477, 7.689, 22.176], [7.751, 7.96, 16.445], [10.433, 5.95, 22.55], [6.536, 2.45, 18.559], [6.914, 9.655, 15.615], [5.212, 1.381, 16.693], [2.375, 9.447, 22.597], [5.18, 9.438, 22.546], [2.694, 4.191, 20.773], [10.474, 4.202, 20.586], [9.173, 9.241, 19.002], [6.356, 9.023, 18.79], [2.376, 5.941, 22.591], [7.95, 0.692, 20.785], [6.476, 0.69, 22.173], [7.622, 9.443, 22.603], [4.053, 2.499, 15.522], [10.48, 0.693, 20.59], [3.304, 8.035, 14.593], [10.426, 2.454, 22.54], [2.699, 0.692, 20.782], [4.334, 4.074, 16.982], [5.23, 7.683, 20.588], [7.952, 7.696, 20.792], [2.545, 4.026, 18.15], [1.144, 5.575, 17.918], [6.214, 6.411, 17.941], [5.223, 4.188, 20.58], [2.37, 2.446, 22.592], [7.389, 0.269, 17.233], [5.678, 0.463, 18.488], [1.671, 0.204, 17.227], [2.896, 9.433, 16.06], [10.482, 7.708, 20.597], [3.633, 2.508, 18.992], [7.946, 4.198, 20.78], [3.814, 5.94, 21.063], [7.617, 2.443, 22.591], [9.064, 5.946, 21.076], [1.226, 4.195, 22.17], [4.639, 7.824, 18.267], [5.229, 0.685, 20.585], [3.954, 9.724, 18.955], [5.179, 5.934, 22.542], [7.974, 7.89, 18.508], [2.769, 7.897, 17.442], [9.862, 4.647, 17.785], [7.376, 5.992, 15.902], [5.175, 2.441, 22.539], [7.861, 2.889, 12.744], [2.186, 3.04, 16.213], [1.232, 7.696, 22.18], [1.226, 0.695, 22.174], [3.897, 5.752, 18.943], [3.815, 9.442, 21.068], [7.622, 5.939, 22.601], [9.059, 2.447, 21.066], [9.276, 2.685, 16.756], [10.432, 9.454, 22.561], [3.81, 2.442, 21.062], [5.023, 9.127, 16.515], [8.895, 6.005, 18.947], [5.578, 6.528, 15.016], [7.288, 2.248, 16.52], [5.756, 4.454, 12.49], [6.472, 4.19, 22.168], [0.668, 1.748, 16.568], [9.068, 9.446, 21.08], [2.7, 7.694, 20.785], [5.656, 4.403, 18.438], [0.76, 3.007, 18.254], [9.402, 5.7, 16.207], [8.161, 0.586, 12.809], [8.781, 9.342, 14.456], [0.926, 8.697, 15.234], [1.388, 7.37, 19.155], [1.659, 3.705, 10.665], [3.1, 0.997, 13.237], [7.213, 4.322, 17.026], [1.17, 7.034, 16.665], [3.312, 0.652, 15.029], [9.606, 4.868, 12.205], [2.444, 0.647, 18.894], [1.623, 7.317, 13.899], [6.179, 9.676, 13.475], [7.448, 1.022, 14.844]]}, "structure_after_r2SCAN": {"cell_angstrom": [10.5, 10.5, 28.0], "elements": "O Si O O O O O O Si Si O O O Si O O O Si O O Si O O O Si Si O Si Si Si Si O O O O O O Si Si O Si O Si O O O O O Si Si O O O Si O O O Si O O Si O Si O O Si Si O O O O O Hf O O O Hf O O O O O O O O O Hf O Hf O O O O O O O Hf O O O O O Hf O Hf O O O Hf O Hf Hf Hf O O O Hf O Hf Hf O O O Hf Hf O Hf O Hf O O Hf O O O Hf O Hf Hf Hf O Hf O O Pr O O Li Li Li O Li O Pr Li Li O O", "tags": "11000011000111110101000110110001100010001001010111000100100101010110100021211122221122221212212211122111121222221212111121122122212211111212211111111111111111", "positions_angstrom": [[3.392, 2.852, 13.398], [0.714, 1.308, 9.513], [7.84, 9.416, 5.865], [8.157, 5.403, 7.654], [1.144, 0.239, 6.112], [3.814, 4.537, 5.852], [3.978, 9.962, 9.478], [6.431, 0.872, 10.015], [5.002, 1.686, 6.387], [2.759, 5.348, 6.815], [5.724, 2.92, 5.642], [7.702, 5.012, 13.887], [1.97, 8.435, 10.927], [2.847, 9.784, 10.654], [6.005, 3.092, 14.689], [4.794, 7.392, 12.493], [7.448, 3.324, 9.163], [6.771, 3.752, 13.42], [1.737, 1.59, 8.234], [3.184, 5.543, 13.732], [8.158, 5.497, 6.027], [0.932, 2.723, 5.914], [3.029, 6.828, 6.234], [9.22, 5.013, 10.017], [0.454, 8.309, 11.59], [9.995, 9.21, 8.917], [9.864, 8.582, 10.393], [2.686, 4.217, 12.912], [6.322, 9.556, 6.431], [4.019, 7.942, 6.849], [8.679, 4.283, 8.705], [5.272, 5.635, 10.192], [0.263, 6.917, 12.336], [1.177, 5.092, 6.714], [6.14, 9.698, 8.049], [0.122, 8.522, 5.869], [0.193, 9.544, 12.657], [4.744, 5.787, 8.711], [5.435, 4.437, 6.096], [9.903, 0.354, 8.967], [4.248, 6.803, 13.943], [5.652, 0.36, 5.771], [0.051, 3.935, 6.492], [1.113, 4.12, 12.745], [9.838, 3.474, 7.886], [5.066, 3.02, 10.226], [8.956, 8.503, 7.905], [1.75, 0.449, 10.519], [10.317, 9.574, 14.308], [6.178, 2.335, 9.284], [4.578, 7.365, 8.286], [5.369, 8.294, 6.017], [9.338, 4.465, 5.538], [5.175, 8.936, 12.222], [8.583, 6.984, 5.627], [2.973, 9.179, 6.759], [0.257, 2.543, 10.364], [1.333, 9.26, 6.716], [5.412, 1.902, 7.933], [3.229, 4.441, 11.349], [9.041, 8.372, 6.283], [3.821, 9.908, 11.999], [1.845, 1.586, 6.614], [6.003, 9.006, 10.784], [5.596, 4.886, 7.658], [4.826, 4.352, 11.08], [5.62, 9.99, 9.54], [3.397, 1.702, 6.205], [-0.043, 0.658, 14.656], [3.217, 5.222, 8.398], [0.969, 8.95, 8.272], [6.674, 5.241, 5.397], [6.362, 7.583, 21.934], [7.686, 7.853, 16.243], [10.318, 5.844, 22.308], [6.436, 2.336, 18.348], [6.84, 9.552, 15.444], [5.138, 1.234, 16.468], [2.26, 9.34, 22.355], [5.065, 9.332, 22.304], [2.579, 4.085, 20.531], [10.359, 4.096, 20.344], [9.076, 9.147, 18.767], [6.255, 8.903, 18.568], [2.261, 5.834, 22.349], [7.835, 0.586, 20.543], [6.361, 0.583, 21.931], [7.507, 9.337, 22.361], [3.993, 2.382, 15.326], [10.366, 0.587, 20.348], [3.225, 7.954, 14.412], [10.311, 2.348, 22.298], [2.585, 0.585, 20.54], [4.295, 3.946, 16.76], [5.116, 7.577, 20.346], [7.837, 7.59, 20.55], [2.469, 3.947, 17.903], [1.053, 5.483, 17.701], [6.135, 6.298, 17.717], [5.108, 4.082, 20.338], [2.255, 2.339, 22.35], [7.319, 0.162, 17.06], [5.587, 0.343, 18.274], [1.573, 0.125, 17.034], [2.814, 9.342, 15.893], [10.367, 7.601, 20.355], [3.525, 2.404, 18.746], [7.831, 4.091, 20.538], [3.699, 5.834, 20.821], [7.502, 2.336, 22.349], [8.949, 5.84, 20.834], [1.111, 4.089, 21.928], [4.552, 7.7, 18.043], [5.114, 0.579, 20.343], [3.848, 9.623, 18.703], [5.064, 5.828, 22.3], [7.887, 7.788, 18.303], [2.674, 7.779, 17.238], [9.778, 4.539, 17.567], [7.298, 5.894, 15.747], [5.06, 2.335, 22.297], [7.8, 2.821, 12.571], [2.122, 2.969, 15.978], [1.117, 7.59, 21.938], [1.112, 0.589, 21.932], [3.81, 5.631, 18.699], [3.7, 9.336, 20.826], [7.507, 5.833, 22.359], [8.945, 2.34, 20.824], [9.218, 2.589, 16.52], [10.317, 9.348, 22.319], [3.695, 2.336, 20.82], [4.945, 9.003, 16.3], [8.804, 5.905, 18.712], [5.494, 6.418, 14.864], [7.24, 2.14, 16.349], [5.646, 4.385, 12.434], [6.357, 4.084, 21.926], [0.617, 1.671, 16.346], [8.953, 9.34, 20.838], [2.586, 7.588, 20.543], [5.583, 4.28, 18.229], [0.694, 2.916, 18.026], [9.34, 5.602, 15.99], [8.104, 0.496, 12.665], [8.724, 9.241, 14.262], [0.835, 8.599, 15.106], [1.304, 7.281, 18.912], [1.535, 3.846, 10.51], [2.893, 0.954, 13.065], [7.185, 4.213, 16.87], [1.024, 6.967, 16.465], [3.176, 0.563, 14.833], [9.544, 4.808, 12.207], [2.36, 0.571, 18.666], [1.554, 7.174, 13.811], [6.132, 9.573, 13.344], [7.374, 0.918, 14.685]]}, "notes_on_the_results": {"known_limit": "Where our DFT code holds a lanthanide's 4f shell in the core, it uses pslibrary's PAW files with an added f projector. That projector was set by agreement with VASP, so a repeat in VASP isn't wholly independent. "}, "run_times": ["melt and quench of 2 cells with the learned potential PET-MAD, 64 runs (158 atoms): 2,025 to 6,160 s each on 4 vCPUs (AMD EPYC, Intel Xeon).", "r²SCAN relaxation in our DFT code, 128 runs (158 atoms): 114 to 981 s each on 16 vCPUs (AMD EPYC, Intel Xeon).", "HSE06 single point in our DFT code, 4 runs (158 atoms): 711 to 928 s each on 16 vCPUs (Intel Xeon)."]}